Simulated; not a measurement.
{"formula": "Sr2PdBi2", "space_group": "C2/m", "property": "electric field gradients and quadrupole couplings", "method": {"name": "r²SCAN+rVV10", "program": "our DFT code", "known_error": "In our tests on 74 crystals, 83 quadrupole couplings of various elements lay typically 10% from the measured ones, and within 25% four times in five, though small ones can be far off."}, "notes": ["The gradients are for atoms at rest. Vzz is the tensor's principal value of largest size. A coupling is the size of eQVzz/h, for the isotope's tabulated quadrupole moment Q (Stone, IAEA, INDC(NDS)-0833, 2021, and for Bi arXiv:2503.19488). A site's number counts its element's sites in the structure's order. The gradients are calculated with harder PAW data than usual, which can change the gradients at elements other than Bi by about a tenth.", "Spin–orbit coupling is left out, which can move the gradients at and beside Bi. In our tests it moved some heavy elements' by next to nothing, and Bi's in Bi₂Se₃ by over half.", "The gradient at Pd is what is left of large parts that cancel. In our repeats of gradients over 0.3 × 10²¹ V/m² that passed our other checks, our DFT code's and VASP's sizes differed by over a quarter at 3 of 36 sites of Pd and 12 of 55 of Pt."], "caution": "Some of these results are doubtful; see the notes after them.", "values": {"sites": {"Sr1": {"Vzz_1e21_V_per_m2": 2.56, "asymmetry": 0.41, "isotope": "87Sr", "quadrupole_coupling_size_MHz": 18.8, "highest_NQR_line_MHz": 3.1}, "Sr2": {"Vzz_1e21_V_per_m2": -1.33, "asymmetry": 0.32, "isotope": "87Sr", "quadrupole_coupling_size_MHz": 9.82, "highest_NQR_line_MHz": 1.62}, "Pd": {"Vzz_1e21_V_per_m2": 3.83, "asymmetry": 0.62, "isotope": "105Pd", "quadrupole_coupling_size_MHz": 61.1, "highest_NQR_line_MHz": 17.2}, "Bi1": {"Vzz_1e21_V_per_m2": 56.1, "asymmetry": 0.14, "Vzz_axis": "along a", "isotope": "209Bi", "quadrupole_coupling_size_MHz": 572, "highest_NQR_line_MHz": 95.2}, "Bi2": {"Vzz_1e21_V_per_m2": 53.8, "asymmetry": 0.54, "Vzz_axis": "along c", "isotope": "209Bi", "quadrupole_coupling_size_MHz": 549, "highest_NQR_line_MHz": 89.2}}}, "structure": {"cell": {"a": 11.847, "b": 4.802, "c": 12.067, "beta": 118.08}, "sites": [["Sr", "4i", 0.0061, 0, 0.3385], ["Sr", "4i", 0.1802, 0, 0.1172], ["Pd", "4i", 0.2835, 0, 0.6551], ["Bi", "4i", 0.3418, 0, 0.4422], ["Bi", "4i", 0.4761, 0, 0.1284]], "relaxed_in": "r²SCAN+rVV10", "starting_structure": "a calculated one from the Alexandria database"}, "ground_state": {"method": "r²SCAN+rVV10", "program": "our DFT code", "energy_above_hull_meV_per_atom": 41, "magnetic_order": "none"}, "notes_on_the_results": {"notes": ["By Löwdin's projections, Bi1's p orbital along the axis of Vzz holds 1.00 electrons, and the two across it 1.25 each on average; Bi2's p orbital along the axis of Vzz holds 1.07 electrons, and the two across it 1.33 each on average. These counts move charge from anions to cations, so they compare only between sites with like neighbours, and to about 0.03 electron. In our tests such counts followed large changes of a gradient, but not always those of about 10%.", "At Sr1, Sr2 and Pd, a coarser mesh of k-points may change the gradient by up to a quarter, or by 0.04 × 10²¹ V/m² where it is small."]}, "run_times": {"this_property": ["Our DFT code, r²SCAN+rVV10 single point with electric field gradients, 2 runs (10 atoms, 800 eV cutoff): 97 s (756 k-points) and 2.9 min (1,512 k-points) on 16 vCPUs (AMD EPYC).", "Our DFT code, r²SCAN+rVV10 single point (10 atoms, 300 k-points): 21 s on 16 vCPUs (AMD EPYC).", "Together these used 77 vCPU-minutes."]}}